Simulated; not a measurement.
{"formula": "Ba2NiRhO6", "space_group": "Fm-3m", "property": "electric field gradients and quadrupole couplings", "method": {"name": "r²SCAN+U (U = 2.4 eV on Ni)", "program": "our DFT code", "known_error": "In our tests on 74 crystals, none a known magnet or with a U, 83 quadrupole couplings lay typically 10% from the measured ones, but small ones can be far off, and in four salts with nearly degenerate d orbitals Fe's Mössbauer splittings were mostly 1.6 to 3 times too large."}, "notes": ["The gradients are for atoms at rest. Vzz is the tensor's principal value of largest size. A coupling is the size of eQVzz/h, for the isotope's tabulated quadrupole moment Q (Stone, IAEA, INDC(NDS)-0833, 2021).", "The gradient at Ni is less sure than the known error says. In our repeats of gradients over 0.3 × 10²¹ V/m² that passed our other checks, our DFT code's and VASP's sizes differed by over a quarter at 17 of 48 sites of Ni and 12 of 44 of Ir, against 4% of all others.", "The remaining notes are on the crystal's structure and ground state.", "r²SCAN+U can choose the wrong magnetic order, or give one to a crystal that really has none."], "caution": "The crystal's structure or ground state is in some doubt; see the notes after the results.", "structure": {"cell": {"a": 8.026}, "sites": [["Ba", "8c", 0.25, 0.25, 0.25], ["Ni", "4a", 0, 0, 0], ["Rh", "4b", 0.5, 0.5, 0.5], ["O", "24e", 0.2581, 0, 0]], "relaxed_in": "r²SCAN+U (U = 2.4 eV on Ni)", "starting_structure": "a calculated one from the Alexandria database"}, "values": {"sites": {"Ba": {"Vzz_1e21_V_per_m2": 0.69, "asymmetry": 0.0, "isotope": "137Ba", "quadrupole_coupling_size_MHz": 3.93, "highest_NQR_line_MHz": 1.96}, "Ni": {"Vzz_1e21_V_per_m2": -0.12, "asymmetry": 0.0, "isotope": "61Ni", "quadrupole_coupling_size_MHz": 0.471, "highest_NQR_line_MHz": 0.235}, "Rh": {"Vzz_1e21_V_per_m2": 0.47, "asymmetry": 0.0}, "O": {"Vzz_1e21_V_per_m2": 11.3, "asymmetry": 0.0, "Vzz_axis": "along ⟨100⟩ (along its bonds to Ni and Rh)", "isotope": "17O", "quadrupole_coupling_size_MHz": 7.02, "highest_NQR_line_MHz": 2.11}}}, "ground_state": {"method": "r²SCAN+U", "program": "our DFT code", "energy_above_hull_meV_per_atom": 19, "magnetic_order": "antiferromagnetic"}, "notes_on_the_results": {"notes": ["Among the atoms of O, Vzz lies along 3 different directions.", "By Löwdin's projections, O's p orbital along the axis of Vzz holds 1.49 electrons, and the two across it 1.71 each on average. These counts move charge from anions to cations, so they compare only between sites with like neighbours, and to about 0.03 electron. In our tests such counts followed large changes of a gradient, but not always those of about 10%.", "The gradients are those of the magnetic state, whose order, uneven filling of the orbitals or slight distortion can give a site a gradient or an asymmetry that the structure's symmetry forbids. Where it makes a site's atoms differ, the largest is given. Vzz runs from +10.6 to +11.3 at O and from +0.27 to +0.69 at Ba. An NQR line leaves out the hyperfine field of that order, which would split it.", "The remaining notes are on the crystal's structure and ground state.", "In its magnetic order, a distortion shifts atoms by up to 0.01 Å, which is averaged out in the structure that is given.", "The crystal has moments on Rh, which has no U, and in our tests on such compounds the gap in r²SCAN+U was typically a third of HSE06's.", "The ground state leaves out spin–orbit coupling, which is strong on Rh, and can change or remove the moments, and with them the order and any gap."]}, "run_times": {"this_property": ["Our DFT code, r²SCAN+U single point with electric field gradients (40 atoms, 128 k-points, spin-polarised): 42 s on 16 vCPUs (AMD EPYC).", "Our DFT code, r²SCAN+U single point (40 atoms, 128 k-points, spin-polarised): 53 s on 16 vCPUs (AMD EPYC).", "Together these used 25 vCPU-minutes."]}}